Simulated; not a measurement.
{"formula": "Rb2LiYbCl6", "space_group": "Fm-3m", "property": "refractive index and optical absorption", "method": {"name": "r²SCAN+rVV10 by independent particles, moved to HSE06's gap, without excitons, local fields, phonons or spin–orbit coupling", "program": "dft", "known_error": "We have no test on compounds of ytterbium, and in our tests on 54 other crystals with direct gaps over 1.2 eV, it missed the refractive index measured below the gap by 3% on average."}, "notes": ["Spin–orbit coupling, which is left out, splits a partly filled f shell, and may change the gap and this spectrum markedly.", "The onsets share the error of HSE06's gap. We have no test on such magnets, and in our tests on 44 magnetic insulators of 3d metals HSE06 missed the measured gap by 0.7 eV on average.", "The remaining notes are on the crystal's structure and ground state.", "r²SCAN binds trivalent Yb too weakly, by about 0.6 eV for each Yb atom beyond its usual error, and divalent YbCl₂ by 0.4, in our tests against measurement. It also puts Yb's filled 4f levels too high, which narrows the gap of a compound of divalent Yb or closes it.", "Beside the open 4f shell of trivalent Ce, Eu or Yb, the gap in r²SCAN+rVV10 usually opens at the 4f levels, and was 4 to 8 times too narrow in our tests on five oxides.", "r²SCAN+rVV10 can choose the wrong magnetic order, or give one to a crystal that really has none."], "caution": "Some of these results are doubtful; see the notes after them.", "structure": {"cell": {"a": 10.176}, "sites": [["Rb", "8c", 0.25, 0.25, 0.25], ["Li", "4a", 0, 0, 0], ["Yb", "4b", 0.5, 0.5, 0.5], ["Cl", "24e", 0.2474, 0, 0]], "relaxed_in": "r²SCAN+rVV10", "starting_structure": "a calculated one from the Alexandria database"}, "values": {"refractive_index_at_long_wavelengths": 1.64, "electronic_permittivity": 2.71, "refractive_index_at_589_nm": 1.67, "abbe_number": 33, "onset_of_direct_absorption_at_1_per_μm_eV": 3.57, "onset_above_band_gap_eV": 0.03, "onset_of_direct_absorption_at_10_per_μm_eV": 9.02, "direct_absorption_at_589_nm_per_μm": 0, "efficiency_of_an_ideal_solar_cell_0.5_μm_thick_by_direct_absorption_percent": 1.0}, "ground_state": {"method": "r²SCAN+rVV10", "program": "dft", "energy_above_hull_meV_per_atom": 0, "magnetic_order": "antiferromagnetic", "kind_of_order_is_decided_in_this_method": false}, "notes_on_the_results": {"notes": ["The shift to HSE06's gap, of 2.87 eV, is probably set by d or f levels. It would then be false for the other transitions, and this spectrum far from the real one.", "Every transition is moved up by 2.87 eV, which makes the least direct gap 3.56 eV, as in HSE06. The band gap in HSE06 is 3.54 eV, and without phonons nothing is absorbed between the two.", "The transition across r²SCAN+rVV10's least direct gap is forbidden or nearly so: its Kane energy 2|p|²/m is under 0.01 eV. No transition at that point up to 3.0 eV higher has a mean Kane energy of 1 eV.", "The polarisations' onsets lie close together: their spread, from where one reaches 1 per μm to where all do, is 0.07 eV.", "Up to 11 eV, the mean ε₂, smoothed by 0.1 eV, has peaks of 0.67 at 4.1 eV, 0.35 at 5.1 eV and 4.0 at 9.6 eV.", "The mean indices, the absorption, its onsets and the efficiency are from n and k averaged over the three principal polarisations, whose permittivities are the eigenvalues of the complex tensor. The electronic permittivity is the mean of those eigenvalues in the static limit, and so needn't be the mean index squared.", "The shift exceeds the gap that it corrects, so the strength of the absorption near the edge is uncertain. Where that absorption is strong, the index is uncertain too, even at long wavelengths. In a magnet one shift for all transitions is crude, and those within an ion's own shell, which colour many such crystals, are missing. Its magnetic order, with its orbitals, has less symmetry than the given structure, and so adds to any difference between polarisations. Domains, or warmth, would average that part out. r²SCAN+rVV10 misplaces the f levels of Yb, so the transitions from or to them are unreliable.", "The order of its spins splits polarisations that the given structure makes alike, so the spread of the onsets is unsure, and the birefringence may owe something to that order.", "The remaining notes are on the crystal's structure and ground state.", "The magnetic order is undecided, since the lowest states are too close to rank with confidence.", "A distortion to a lower symmetry strains the crystal by up to 0.6%, which is averaged out in the structure that is given."]}, "run_times": {"this_property": ["HSE06 single point with band energies (20 atoms, 18 k-points, bands at 9 k-points, spin-polarised): 27 min on 16 vCPUs (Intel Xeon).", "r²SCAN+rVV10 single point with independent-particle optics, 2 runs (20 atoms, 72 k-points, spin-polarised): 62 s (1 k-point for the optics, 41 empty bands) and 29 min (105 empty bands, k·p interpolation between the k-points) on 16 vCPUs (Intel Xeon).", "Together these used 15 vCPU-hours."]}}